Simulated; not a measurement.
{"formula": "C8H12ClN3O", "space_group": "P-1", "property": "Bader charges", "method": {"name": "r²SCAN+rVV10, with Bader's analysis of the density", "program": "our DFT code", "known_error": "In our tests on over 100 crystals, our DFT code's and VASP's mean charges of an element differed by 0.01 e in the median, and by about 0.3 e at most, in perchlorates, where our DFT code's match a calculation with all the electrons."}, "notes": ["Sites are numbered by element in the order of the structure's list, and are given only where an element's atoms differ by 0.05 e or more.", "A Bader charge is not an oxidation state: in a salt it's usually smaller, and in an alloy it also counts how the atoms share the space.", "Our own script averages the atoms' charges, and gives any maximum of the density on a bond between two like atoms of a non-metal or metalloid to those atoms.", "The remaining notes are on the crystal's structure and ground state.", "In a crystal of molecules, the gap in r²SCAN+rVV10 was typically 35 to 45% narrower than by G₀W₀ in our tests."], "structure": {"cell": {"a": 6.264, "b": 7.604, "c": 10.401, "alpha": 68.39, "beta": 81.06, "gamma": 90.9}, "sites": [["C", "2i", 0.0229, 0.2607, 0.4709], ["C", "2i", 0.0443, 0.2909, 0.5931], ["C", "2i", 0.1325, 0.7437, 0.3006], ["C", "2i", 0.1791, 0.7981, 0.5467], ["C", "2i", 0.1838, 0.2653, 0.2477], ["C", "2i", 0.3334, 0.8085, 0.3159], ["C", "2i", 0.3562, 0.8321, 0.4395], ["C", "2i", 0.3769, 0.2439, 0.8517], ["H", "2i", 0.0837, 0.3695, 0.1869], ["H", "2i", 0.1173, 0.7214, 0.2051], ["H", "2i", 0.1125, 0.1222, 0.2726], ["H", "2i", 0.1025, 0.2327, 0.993], ["H", "2i", 0.2006, 0.3441, 0.6021], ["H", "2i", 0.2004, 0.8164, 0.6425], ["H", "2i", 0.2007, 0.0178, 1.0004], ["H", "2i", 0.3465, 0.2833, 0.1876], ["H", "2i", 0.3469, 0.5123, 0.847], ["H", "2i", 0.4296, -0.0079, 0.8366], ["H", "2i", 0.5136, 0.879, 0.4517], ["H", "2i", 0.4646, 0.5085, 0.2864], ["O", "2i", 0.2059, 0.2942, 0.3737], ["N", "2i", 0.2269, 0.1607, 0.9666], ["N", "2i", 0.4078, 0.4317, 0.7921], ["N", "2i", 0.4896, 0.132, 0.7979], ["Cl", "2i", 0.2447, 0.7234, 0.9428]], "relaxed_in": "r²SCAN+rVV10", "starting_structure": "a measured one from the Crystallography Open Database"}, "values": {"mean_charges_e": {"C": 0.38, "H": 0.24, "O": -1.17, "N": -1.32, "Cl": -0.77}, "charges_of_unlike_sites_e": {"C1": 0.52, "C2": -0.01, "C3": -0.03, "C4": -0.02, "C5": 0.41, "C6": 0.36, "C7": -0.02, "C8": 1.83, "H1": 0.06, "H2": 0.08, "H3": 0.04, "H4": 0.49, "H5": 0.07, "H6": 0.08, "H7": 0.46, "H8": 0.07, "H9": 0.49, "H10": 0.49, "H11": 0.07, "H12": 0.48, "N1": -1.3, "N2": -1.32, "N3": -1.36}, "mean_basin_volumes_Å3": {"C": 9.3, "H": 4.8, "O": 13.7, "N": 15.4, "Cl": 33.7}}, "ground_state": {"method": "r²SCAN+rVV10", "program": "our DFT code", "energy_above_hull_meV_per_atom": 161, "magnetic_order": "none"}, "notes_on_the_results": {"notes": ["The remaining notes are on the crystal's structure and ground state.", "Its volume ends 7% smaller than in the measured structure from which it began. The calculation leaves out thermal and zero-point expansion."]}, "run_times": {"this_property": ["Our DFT code, r²SCAN+rVV10 single point with Bader charges (50 atoms, 105 k-points): 31 s on 16 vCPUs (Intel Xeon)."]}}